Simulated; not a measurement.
{"step": "SiHN(C(CH3)(NCH(CH3)2))(CH(CH3)2)* → SiN(C(CH3)(NCH(CH3)2))(CH(CH3)2)* + H*", "face": "Cu(111)", "about": "Part of a network of reactions for the thermal atomic layer deposition of Cu on itself. The slab was cut from the crystal at rev-vdW-DF2's lattice (a = 3.608 Å), and is 6.2 Å thick, with its lowest 50% of atoms held. In rev-vdW-DF2's tests of this slab with Cl, CO and an adatom, a finer k-mesh than the energies' moved an energy of adsorption by up to 0.02 eV (1.4%), a wider cell (where the site was the same) by 0.03 eV (2.2%), and more held layers by 0.04 eV (3.0%), where the percentages are of those energies' mean size.", "method": "Plane-wave PAW DFT in our DFT code. rev-vdW-DF2 made the structures and vibrations, from starts that learned potentials proposed, and r²SCAN+rVV10, optB88-vdW and RPBE are single points on those structures. optB88-vdW is close kin to rev-vdW-DF2, so their agreement shows little, and RPBE has no dispersion, so it binds large fragments too weakly. A star marks what is adsorbed. Each fragment is alone in its cell on a clean face, where a film that grows is crowded and rough. Energies are electronic, with no zero-point energy unless they say so. The slab is Cu100, with its lowest 50 atoms held, in a cell of 1.41 nm² by 25 Å, with a dipole correction. Its k-mesh is 2×2 shifted for structures and 3×3 shifted for energies, which are extrapolated from a Gaussian smearing of 0.2 eV. Each energy had a search for lower electronic states. rev-vdW-DF2's also tested for a magnet, and the other methods have spin only where it found one. Wavenumbers are with the slab held still, so by the reduced mass the stretch of a bond to one of its atoms is too low, by up to about half where that atom is much the lighter. Reactants and products are each at their lowest found, and apart, from runs that aren't among those timed here. Atoms count as bonded within 1.22 times the sum of their covalent radii plus 0.1 Å, and hollows of different stacking aren't told apart.", "search": "The learned potential PET-MAD began 18 scans and 40 guesses with the bonds half made, and refined the lowest, which it also tried at 24 other places. Another learned potential climbed from 32 copies of the lowest tops. DFT tried 4 of the lowest paths, and a lower one may exist. Moves between sites and conformers are taken to be faster than the step. One calculator jumped between all these structures, which is the likely cause of any warning on its trajectory's energy.", "known_errors": ["Against 15 barriers of small molecules on Ru, Rh, Ir and NiAl, derived from measurements (three are those of functionals that match molecular beams, one of them RPBE), the mean absolute error was 0.41 eV (46% of the mean size) in rev-vdW-DF2, 0.50 (55%) in r²SCAN+rVV10, 0.35 (39%) in optB88-vdW and 0.16 (18%) in RPBE. On average rev-vdW-DF2 put the 7 from the gas 0.56 eV (77%) too low, the 5 splittings on the surface 0.29 eV (31%) too low and the 3 recombinations 0.28 eV (22%) too high. In rev-vdW-DF2, 29 differences between them of over 0.2 eV (0.87 on average) were 58% off, and 86% had the right sign. So rev-vdW-DF2 missed our pass mark (0.2 eV and 25%, with differences under 50% off and 85% right in sign). RPBE met it. Trends between faces are barely tested. No measured case had a halogen, a precursor or a large ligand, or was on Mo or a silicide.", "A random 162 steps were searched again on PET-MAD alone, about three times as hard and from another seed. In rev-vdW-DF2 its top was over 0.1 eV lower (about 14% of a typical barrier) in 24, and that much higher in 11. Only 10 of the lower ones were converged saddles that lead to the products, and those were at most 0.5 eV lower.", "As a test of the program alone, VASP made r²SCAN+rVV10 single points on the same structures for 1099 steps of smaller fragments without spin. Its barriers differed from our DFT code's by a mean 0.004 eV (0.6% of their mean size), and by at most 0.03."], "outcome": "The top is a saddle that was converged on DFT's forces, with a negative curvature along its mode. DFT relaxations from its two sides gave the structures before and after it. Those could stop at 0.05 eV/Å, so either may be a shelf and no true minimum.", "top_above_the_reactants_eV": {"rev-vdW-DF2": 0.31, "r²SCAN+rVV10": 0.31, "optB88-vdW": 0.35, "RPBE": 0.31, "range": "0.04 eV, 12% of their mean size (0.04 eV without RPBE)"}, "reaction_energy_eV": {"rev-vdW-DF2": -0.16, "r²SCAN+rVV10": -0.23, "optB88-vdW": -0.13, "RPBE": -0.17, "range": "0.10 eV, 58% of their mean size (0.10 eV without RPBE)", "signs": "agree"}, "rates": {"about": "By transition-state theory, at kT/h over the highest in free energy of the top and the two sides, with no tunnelling, diffusion or count of equivalent paths. Where two fragments meet, a constant is per site, and is to be multiplied by both coverages. The adsorbate's atoms vibrate harmonically on a rigid slab, with imaginary modes and those under 50 cm⁻¹ raised to that, which understates the entropy of what is loosely bound.", "°C": [200, 300, 400], "forward": {"rev-vdW-DF2_zero_point_change_to_the_top_eV": -0.08, "rev-vdW-DF2_prefactor_over_the_top_at_300_°C_per_s": "1.1e+13", "log10_rate_constant_per_s": {"rev-vdW-DF2": [10.6, 11.0, 11.4], "r²SCAN+rVV10": [10.5, 11.0, 11.4], "optB88-vdW": [10.1, 10.7, 11.1], "RPBE": [10.5, 11.0, 11.4], "range": [0.5, 0.3, 0.3], "range_without_RPBE": [0.5, 0.3, 0.3]}}, "backward": {"rev-vdW-DF2_zero_point_change_to_the_top_eV": -0.05, "rev-vdW-DF2_prefactor_over_the_top_at_300_°C_per_s": "1.2e+13", "log10_rate_constant_per_s": {"rev-vdW-DF2": [8.6, 9.4, 10.0], "r²SCAN+rVV10": [7.8, 8.8, 9.5], "optB88-vdW": [8.5, 9.3, 9.9], "RPBE": [8.4, 9.3, 9.9], "range": [0.8, 0.6, 0.5], "range_without_RPBE": [0.8, 0.6, 0.5]}}}, "in_rev-vdW-DF2": {"apart": {"SiHN(C(CH3)(NCH(CH3)2))(CH(CH3)2)*": "N to 1 Cu; Si to 4 Cu; H to 1 Cu", "SiN(C(CH3)(NCH(CH3)2))(CH(CH3)2)*": "N to 1 Cu; Si to 4 Cu", "H*": "H to 3 Cu"}, "along_the_path": {"before": {"eV_against_the_top_on_the_structures_mesh": -0.31, "parting_Si18–H19_Å": 1.59, "bonded": "N to 1 Cu; Si to 4 Cu; H to 1 Cu"}, "top": {"eV_against_the_top_on_the_structures_mesh": 0.0, "parting_Si18–H19_Å": 2.09, "bonded": "N to 1 Cu; Si to 4 Cu; H to 2 Cu"}, "after": {"eV_against_the_top_on_the_structures_mesh": -0.39, "parting_Si18–H19_Å": 3.25, "bonded": "N to 1 Cu; Si to 4 Cu; H to 3 Cu"}}, "at_the_top": {"bonds_to_the_slab_Å": {"N6–Cu(s)": [2.11], "Si18–Cu(s)": [2.21, 2.23, 2.4, 2.48], "H19–Cu(s)": [1.66, 1.8]}, "own_bonds_Å": {"C1–C5": 1.51, "C5–N6": 1.31, "N6–C7": 1.49, "C7–C9": 1.53, "C7–C13": 1.53, "C5–N17": 1.39, "N17–Si18": 1.77, "N17–C20": 1.49, "C20–C22": 1.53, "C20–C26": 1.53}, "bader_charge_e": 0.14, "bader_charges_e": {"C1": 0.02, "C5": 1.0, "N6": -1.11, "C7": 0.32, "C9": 0.01, "C13": 0.02, "N17": -1.43, "Si18": 1.1, "C20": 0.34, "C22": 0.02, "C26": 0.01}, "work_function_eV": {"clean": 5.04, "with_it": 3.62}, "d_band_centre_of_the_bonded_atoms_when_clean_eV": -2.45, "largest_move_of_a_slab_atom_Å": 0.58, "wavenumbers_cm-1": "483i 29 34 54 62 73 98 118 130 148 167 181 191 210 225 235 245 249 288 308 310 377 407 418 454 465 488 560 571 577 694 762 859 864 898 901 914 928 930 992 1007 1034 1106 1116 1120 1137 1162 1163 1217 1282 1291 1301 1316 1342 1349 1354 1357 1369 1374 1419 1426 1428 1429 1435 1444 1445 1449 1453 1457 1535 2715 2932 2937 2937 2943 2953 2994 2994 3002 3006 3006 3007 3010 3014 3018 3023 3138", "structure_Å": "C1 0.00 0.00 5.05; H2 -0.07 -1.07 5.23; H3 0.96 0.35 5.46; H4 -0.81 0.49 5.60; C5 -0.08 0.32 3.57; N6 -0.27 -0.58 2.64; C7 -0.58 -2.00 2.95; H8 -0.78 -2.44 1.95; C9 0.61 -2.80 3.48; H10 0.39 -3.88 3.38; H11 1.51 -2.59 2.87; H12 0.86 -2.61 4.53; C13 -1.89 -2.20 3.71; H14 -2.69 -1.60 3.24; H15 -1.84 -1.94 4.78; H16 -2.18 -3.26 3.64; N17 0.04 1.65 3.22; Si18 -0.12 2.03 1.50; H19 1.02 3.76 1.23; C20 0.39 2.70 4.22; H21 0.13 2.30 5.21; C22 1.89 2.99 4.19; H23 2.48 2.07 4.34; H24 2.16 3.71 4.99; H25 2.19 3.42 3.23; C26 -0.45 3.97 4.02; H27 -0.25 4.66 4.85; H28 -0.21 4.48 3.09; H29 -1.52 3.73 4.02; Cu(s) -0.18 -0.26 0.56; Cu(s) -1.65 1.80 -0.08; Cu(s) 1.33 1.68 -0.15; Cu(s) -0.20 4.00 0.14; Cu(s) 2.37 4.01 0.06"}}, "notes": ["Whatever has over nine atoms other than H is in a wider cell than the rest. Each energy is taken against its own cell's clean slab."], "run_times": ["a search for a fragment's poses with the learned potential PET-MAD (129 atoms): 1,172 s on 16 vCPUs (Intel Xeon).", "a search for a step's saddles with the learned potential PET-MAD (129 atoms): 2,171 s on 16 vCPUs (Intel Xeon).", "rev-vdW-DF2 search for a saddle and its ends in our DFT code, with the learned potential PET-MAD choosing the steps, 2 runs (129 atoms): 2,360 to 4,977 s each on 16 vCPUs (Intel Xeon).", "rev-vdW-DF2 relaxation of a slab in our DFT code (100 atoms): 52 s on 16 vCPUs (AMD EPYC).", "rev-vdW-DF2 single point on a slab in our DFT code, with a search for lower electronic states, 3 runs (100 to 129 atoms): 39 to 1,434 s each on 16 vCPUs (AMD EPYC, Intel Xeon).", "r²SCAN+rVV10 single point on a slab in our DFT code, with a search for lower electronic states, 2 runs (100 to 129 atoms): 264 to 352 s each on 16 vCPUs (AMD EPYC).", "optB88-vdW single point on a slab in our DFT code, with a search for lower electronic states, 2 runs (100 to 129 atoms): 117 to 194 s each on 16 vCPUs (AMD EPYC, Intel Xeon).", "RPBE single point on a slab in our DFT code, with a search for lower electronic states, 2 runs (100 to 129 atoms): 102 to 118 s each on 16 vCPUs (AMD EPYC, Intel Xeon).", "searches for saddles and their ends with a learned potential, and not DFT (129 atoms): 38 s on one shared H100.", "rev-vdW-DF2 force constants of an adsorbate by finite differences in our DFT code, 5 runs (129 atoms): 1,180 to 5,190 s each on 16 vCPUs (AMD EPYC, Intel Xeon)."]}